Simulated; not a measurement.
{"formula": "CsPbI3", "space_group": "Pnma", "property": "the band gap in LAK, TASK, mTASK or HLE17, semilocal stand-ins for a hybrid", "method": {"name": "a meta-GGA made for gaps, starting from the crystal as relaxed in r²SCAN+rVV10", "program": "VASP 6.6.1", "settings": {"functional": "LAK"}, "run_in": "LAK", "in_general": "Each meta-GGA is self-consistent on the ground state's structure and magnetic order, without spin–orbit coupling. Against measured gaps, our mean signed errors for s–p semiconductors and for insulators over 4.5 eV were: TASK +0.1 and −0.5 eV, mTASK +0.4 and +0.5, LAK −0.2 and −2.4, HLE17 −0.3 and −1.7, and r²SCAN −0.6 and −2.5. All were low for oxides with empty d shells, and TASK averaged −0.7 in oxides and fluorides. VASP gives the levels, and our own scripts find the band edges. Any check in GPAW calls Libxc through a wrapper of our own for LAK and HLE17, and makes some of its PAW files afresh.", "caveats": ["Two forms have this group. This is the black perovskite, and the yellow form is calculated apart."]}, "values": {"band_gap_in_LAK_in_eV": 2.23, "excess_of_the_least_direct_gap_over_the_band_gap_in_LAK_in_eV": 0}, "structure": {"cell": {"a": 9.057, "b": 12.462, "c": 8.275}, "sites": [["Cs", "4c", 0.09, 0.25, 0.4608], ["Pb", "4a", 0, 0, 0], ["I", "4c", 0.4975, 0.25, 0.5826], ["I", "8d", 0.1898, 0.5392, 0.6788]], "relaxed_in": "r²SCAN+rVV10", "starting_structure": "a measured one from the Crystallography Open Database"}, "notes_on_the_results": {"notes": ["Band gap in LAK, by VASP, on the structure that r²SCAN+rVV10 gave: 2.23 eV, direct, at Γ.", "Band gap in r²SCAN+rVV10 itself, by our DFT code in the ground state: 2.06 eV, direct, at Γ."]}, "run_times": {"this_calculation": ["VASP, LAK ground state and band-edge search (20 atoms, 18 k-points): 19 min on 16 vCPUs (AMD EPYC)."]}}